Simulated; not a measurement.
{"material": "A free film of rutile (P4₂/mnm) SnO2 with (110) faces, 4 layers of cations thick, in a 2×1 cell, at its crystal's own lattice, with 4 × (HF taken up) on each face of the cell", "series": ["A free film of rutile (P4₂/mnm) SnO2 with (110) faces, 4 layers of cations thick, in a 2×1 cell, at its crystal's own lattice, with both faces ended alike. What changes is the ending.", "A free film of a compound in the phase rutile (P4₂/mnm) with (110) faces, 4 layers of cations thick, in a 2×1 cell, at its crystal's own lattice, with 4 × (HF taken up) on each face of the cell. What changes is the compound.", "A free film of rutile (P4₂/mnm) SnO2 with (110) faces, 4 layers of cations thick, in a 2×1 cell, at its crystal's own lattice, with n × (HF taken up) on each face of the cell. What changes is the number n."], "method": "Plane-wave PAW DFT in VASP 6.6.1, with static nuclei and a 600 eV cutoff, on a neutral periodic film of Sn16O32F8H8 with 14 Å of vacuum and a dipole correction. It was cut from the crystal's r²SCAN+rVV10 structure (indexed on a cell of 4.748, 4.748 and 3.201 Å at 90.0°, 90.0° and 90.0°), with a face of 6.401 × 6.715 Å at 90.0°. Energies are on a 2×2 k-mesh that is shifted off Γ. Levels are on a 3×4 one with Γ, which can miss a band's edge, and so are HSE06's energies, as differences from r²SCAN+rVV10's. One-shot HSE06 is HSE06's energy and levels on r²SCAN+rVV10's orbitals, without self-consistency. There is no vibrational energy, substrate or electrode. The learned potential PET-MAD, with an electrostatic term of ours, relaxed 667 arrangements of a face on 1 cut of the crystal, with the inside held, and then 48 whole films. It also relaxed 3 starts made from the forms that like films take at another thickness or strain, in a smaller cell or in a like compound. With steps from PET-MAD, r²SCAN+rVV10 relaxed 6 structures, and this is the lowest that keeps the phase. The others ended +0.00, +0.01, +0.01, +0.03 and +0.04 eV from it. No larger cell was searched, and no other phase unless this film or a like one fell into it. Its cations were cut only as they can be in the face's smallest cell. Every atom was free, with no symmetry. The other functionals' values are single points on that structure and on its crystal's. By our own marks, a film keeps its phase if at most a twentieth of its middle layers' bonds break, as few are new, and as vectors they lie within 0.35 Å of the crystal's on average. A bond that moves by over 1.2 Å counts as broken.", "known_errors": ["We have no measured energy for this sort of ending.", "The crystals' ionisation energies in HSE06, one-shot or self-consistent, against 9 from photoemission on oxides and GaN: 7% off on average (our mark is 10%), and 3 are too large in size; the changes between them are 71% off (mark 50%), and 24 of 27 go the right way. This missed our marks.", "A search with twice the effort, from another seed, found a lower form, by over 0.02 J/m², in 3 of 34 films with an ending or moved ions that keep their phase. The largest gain was 0.09 J/m², or 8% of their mean surface energy.", "The records give the forms so found, but a film with no such start may have missed as much.", "With hydrogen on the faces, the levels depend on which of several nearly tied arrangements is lowest. In 33 of our first 94 watered films with several forms, those within 0.1 eV of each other differed by over 0.5 eV in the vacuum's step, and by up to 1.9 eV, or 30% of an ionisation energy.", "In PBEsol, Quantum ESPRESSO's energies for each area differ from VASP's by 1.1% on average, in 82 of our bare films.", "On average over the 16 of our bare SnO2 films that had both, one-shot HSE06 differs from self-consistent HSE06 by 1.1% in the energy for each area, +0.05 eV (+0.6%) in the ionisation energy and +0.01 eV (+0.5%) in the gap."], "doubts": ["Some of these results are doubtful; see the notes after them."], "thickness_at_the_crystal's_density_nm": 1.34, "r²SCAN+rVV10_phase": "Of the 60 bonds that its middle has as cut, it has broken 0, and it has made 0 new. As vectors they lie 0.01 Å from the crystal's. The coordination there is 6.0. So it keeps its phase.", "energies": {"about": "The film's energy over that of its crystal and the gases, for the area of its two faces, so it's their mean. The cell takes up 8 HF, as free molecules at 0 K.", "surface_energy_J_per_m2": {"r²SCAN+rVV10": -0.667, "r²SCAN": -0.721, "PBEsol": -0.743, "LDA": -1.012, "one-shot HSE06": -0.61}, "the_compound's_usual_phase": "rutile (P4₂/mnm)", "the_film's_energy_over_that_phase's_crystal_and_the_gases_meV_per_cation": {"r²SCAN+rVV10": -223.7, "r²SCAN": -241.9, "PBEsol": -249.0, "LDA": -339.3, "one-shot HSE06": -204.6}, "coverage": "9.31 × (HF taken up) per nm²", "energy_of_the_change_from_the_bare_film_eV": {"for": "each (HF taken up)", "r²SCAN+rVV10": -1.464, "r²SCAN": -1.358, "PBEsol": -1.26, "LDA": -1.581, "one-shot HSE06": -1.224, "methods_agree_on_the_sign": "yes"}}, "r²SCAN+rVV10_stress": {"about": "The film's stress beyond its crystal's, as the mean of its two faces. It's positive where a face would shrink, and x is along the cell's first axis.", "surface_stress_N_per_m": {"xx": 0.17, "yy": 0.36, "xy": 0.0}}, "levels_eV": {"the_top's_vacuum_over_the_bottom's": {"r²SCAN+rVV10": 0.0, "r²SCAN": 0.0, "PBEsol": 0.0, "LDA": 0.0}, "about_the_edges": "Against the vacuum beside each face. The film's own edges are its last filled and first empty levels, wherever in the film they lie. The crystal's edges are those of the bulk, placed by the mean potential at the middle layers' cations, so they leave out surface states and confinement.", "the_film's_own_edges": {"r²SCAN+rVV10": {"top": {"ionisation_energy": 8.99, "electron_affinity": 6.72}, "bottom": {"ionisation_energy": 8.99, "electron_affinity": 6.73}, "gap": 2.26}, "one-shot HSE06": {"top": {"ionisation_energy": 9.87, "electron_affinity": 6.51}, "bottom": {"ionisation_energy": 9.87, "electron_affinity": 6.52}, "gap": 3.35}}, "the_crystal's_edges": {"r²SCAN+rVV10": {"top": {"ionisation_energy": 8.89, "electron_affinity": 7.11}, "bottom": {"ionisation_energy": 8.89, "electron_affinity": 7.11}, "gap": 1.78}, "one-shot HSE06": {"top": {"ionisation_energy": 9.76, "electron_affinity": 6.89}, "bottom": {"ionisation_energy": 9.76, "electron_affinity": 6.89}, "gap": 2.87}}, "change_in_the_crystal's_ionisation_energy_from_the_bare_film_as_the_faces'_mean": {"r²SCAN+rVV10": 0.57, "one-shot HSE06": 0.57, "methods_agree_on_the_sign": "yes"}}, "r²SCAN+rVV10_structure": {"about": "Coordinations are Hoppe's effective ones, with their weighted bond lengths. An anion's charge is Bader's, with its hydrogens'. A face's anions are those down to 1.2 Å under its outer layer of cations.", "space_group_within_0.05_A": "P2_1", "its_cut_leaves_two_like_faces": true, "the_crystal": {"coordination": 6.0, "bond_A": 2.061, "bader_charge_e": 2.61, "anions": ["8 O on 3 cations at 2.06 Å, -1.30 e"]}, "layers_of_cations_from_the_top": {"coordination": [6.0, 6.0, 6.0, 6.0], "bond_A": [2.053, 2.061, 2.061, 2.053], "bader_charge_e": [2.62, 2.6, 2.6, 2.62]}, "spacings_between_them_A": [3.355, 3.36, 3.355], "their_changes_from_the_crystal's_percent": [-0.1, 0.1, -0.1], "each_face's_anions_and_any_foreign_ones_inside": {"top": ["2 F on 1 cation at 1.98 Å, -0.74 e", "2 FH on 0 cations, -0.01 e", "4 O on 3 cations at 2.06 Å, -1.30 e", "2 OH on 2 cations at 2.07 Å, -0.60 e"], "bottom": ["2 F on 1 cation at 1.98 Å, -0.74 e", "2 FH on 0 cations, -0.01 e", "4 O on 3 cations at 2.06 Å, -1.30 e", "2 OH on 2 cations at 2.07 Å, -0.60 e"]}, "cell_A": [[6.401, 0.0, 0.0], [0.0, 6.715, 0.0], [0.0, 0.0, 30.3]], "fractional_positions": {"F": "0.8457 0.7801 0.7687; 0.3444 0.7800 0.7686; 0.9972 0.4920 0.7319; 0.4969 0.4921 0.7319; 0.4988 0.9888 0.2682; 0.9989 0.9888 0.2682; 0.1486 0.2776 0.2313; 0.6484 0.2776 0.2313", "H": "0.8977 0.6541 0.7579; 0.3966 0.6540 0.7578; 0.9796 0.9312 0.7363; 0.4794 0.9311 0.7363; 0.0162 0.4292 0.2638; 0.5162 0.4292 0.2638; 0.0971 0.1515 0.2421; 0.5969 0.1515 0.2421", "O": "0.4973 0.0108 0.7091; 0.9974 0.0108 0.7091; 0.7476 0.6932 0.6671; 0.2476 0.6932 0.6671; 0.7470 0.3028 0.6647; 0.2470 0.3028 0.6646; 0.4979 0.9977 0.6231; 0.9979 0.9977 0.6231; 0.9977 0.5026 0.5987; 0.4977 0.5026 0.5987; 0.2479 0.1951 0.5556; 0.7479 0.1951 0.5556; 0.2479 0.8069 0.5553; 0.7479 0.8069 0.5553; 0.9978 0.5010 0.5126; 0.4978 0.5010 0.5126; 0.9980 0.0003 0.4874; 0.4980 0.0003 0.4874; 0.7479 0.3064 0.4449; 0.2479 0.3064 0.4449; 0.7479 0.6945 0.4443; 0.2479 0.6945 0.4443; 0.4981 0.0022 0.4013; 0.9981 0.0022 0.4013; 0.4979 0.4958 0.3769; 0.9979 0.4958 0.3769; 0.2488 0.8010 0.3355; 0.7488 0.8010 0.3355; 0.2482 0.1914 0.3327; 0.7482 0.1914 0.3327; 0.9984 0.5092 0.2910; 0.4984 0.5092 0.2910", "Sn": "0.9975 0.4961 0.6667; 0.4974 0.4962 0.6667; 0.7476 0.9981 0.6657; 0.2476 0.9981 0.6657; 0.2478 0.5011 0.5558; 0.7478 0.5011 0.5558; 0.4979 0.0008 0.5552; 0.9979 0.0008 0.5552; 0.4979 0.5002 0.4449; 0.9979 0.5002 0.4449; 0.7480 0.0005 0.4443; 0.2480 0.0005 0.4443; 0.2482 0.4964 0.3343; 0.7482 0.4964 0.3343; 0.9984 0.9944 0.3334; 0.4984 0.9944 0.3334"}}, "notes_on_the_results": {"doubts": ["Some of its molecules are on no cation, and can turn at little cost, so its levels and the vacuum's step are those of just one of many nearly tied arrangements."]}, "run_times": ["a crystal's r²SCAN+rVV10 relaxation in VASP, with steps from PET-MAD (6 atoms): 398 s on 16 vCPUs (AMD EPYC).", "a search of the faces with the learned potential PET-MAD, 5 runs (24 to 64 atoms): 132 to 811 s each on 16 vCPUs (AMD EPYC, Intel Xeon).", "a film's r²SCAN+rVV10 relaxation in VASP, with steps from PET-MAD (24 atoms): 646 s on 16 vCPUs (AMD EPYC).", "a film's r²SCAN+rVV10 relaxation in VASP, with steps from PET-MAD, 15 runs (64 atoms): 1,220 to 7,106 s each on 32 vCPUs (AMD EPYC, Intel Xeon).", "relaxations with the learned potential PET-MAD, 2 runs (64 atoms): 47 to 48 s each on 8 vCPUs (AMD EPYC).", "a film's single points in VASP, in r²SCAN+rVV10, r²SCAN, PBEsol and the LDA, with Bader's charges by critic2 (64 atoms): 1,861 s on 32 vCPUs (AMD EPYC).", "a film's one-shot HSE06 single point in VASP, after one in r²SCAN+rVV10 (64 atoms): 3,073 s on 32 vCPUs (AMD EPYC).", "a crystal's single points in VASP, in r²SCAN+rVV10, r²SCAN, PBEsol and the LDA, with Bader's charges by critic2, 2 runs (6 to 12 atoms): 240 to 449 s each on 8 vCPUs (AMD EPYC).", "a crystal's one-shot HSE06 single point in VASP, after one in r²SCAN+rVV10, 3 runs (6 to 12 atoms): 343 to 900 s each on 16 vCPUs (AMD EPYC, Intel Xeon).", "a crystal's single points in VASP, in r²SCAN+rVV10, r²SCAN, PBEsol and the LDA, with Bader's charges by critic2 (6 atoms): 265 s on 16 vCPUs (Intel Xeon).", "a film's single points in VASP, in r²SCAN+rVV10, r²SCAN, PBEsol and the LDA, with Bader's charges by critic2 (24 atoms): 675 s on 16 vCPUs (AMD EPYC).", "a film's one-shot HSE06 single point in VASP, after one in r²SCAN+rVV10 (24 atoms): 1,050 s on 16 vCPUs (Intel Xeon).", "a molecule's r²SCAN+rVV10 relaxation in VASP, and its single points in the other functionals (2 atoms): 496 s on 16 vCPUs (AMD EPYC)."]}